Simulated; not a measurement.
{"formula": "Ga2O3", "space_group": "Pna2_1", "property": "Seebeck coefficient against doping and temperature", "of": {"carriers": "holes"}, "method": {"name": "Boltzmann equation at a constant relaxation time, on HSE06's bands with spin–orbit coupling, as our own script fitted them to its levels and r²SCAN's", "program": "The DFT code and BoltzTraP2 26.3.1", "known_error": "In our only tests with gaps over 1 eV in r²SCAN, on three oxides and TiCoSb, whose gaps reach 2.2 eV, it fell short of all 14 measured coefficients, typically by a third. Our checks add no k-points between the lines that a note describes, so a value can occasionally be off by several times what they show, above all where many bands cross near an edge, as in a supercell."}, "notes": ["Each mass is that of one parabolic band with as many holes and the same conductivity or Seebeck coefficient.", "The values without an axis are for grains of all orientations side by side.", "While one sign of carrier conducts, the coefficient depends on how the relaxation time changes with energy, and not on its length. The second set of values has scattering in proportion to the density of states, which in doped crystals missed measurements by more, nearly always falling short, and sometimes had the wrong sign.", "Doping only moves the Fermi level in the static crystal's bands, which is crude at 10²¹ per cm³. Phonon drag and polarons are left out, and whether the crystal can be so doped or so heated isn't calculated.", "The remaining notes are on the crystal's structure and ground state.", "The gap in r²SCAN is typically 20 to 30% too narrow, by our tests."], "caution": "Some of these results are doubtful; see the notes after them.", "structure": {"cell": {"a": 5.043, "b": 8.671, "c": 9.285}, "sites": [["Ga", "4a", 0.1788, 0.0319, 0], ["Ga", "4a", 0.1785, 0.3483, 0.2023], ["Ga", "4a", 0.1875, 0.6617, 0.013], ["Ga", "4a", 0.1922, 0.3493, 0.7907], ["O", "4a", 0.021, 0.1675, 0.1422], ["O", "4a", 0.0221, 0.4881, 0.637], ["O", "4a", 0.0272, 0.8247, 0.1306], ["O", "4a", 0.1509, 0.0019, 0.4075], ["O", "4a", 0.1508, 0.6708, 0.375], ["O", "4a", 0.1536, 0.3409, 0.4018]], "relaxed_in": "r²SCAN", "starting_structure": "a calculated one from the Materials Cloud three-dimensional crystals database, as copied in the data set Massive Atomic Diversity"}, "values": {"net_doping_per_cm3": [1e+18, 1e+19, 1e+20, 1e+21], "seebeck_coefficient_microvolt_per_K": {"300 K": [739, 541, 344, 153], "600 K": [811, 613, 414, 218], "900 K": [856, 658, 460, 263]}, "seebeck_coefficient_with_scattering_by_density_of_states_microvolt_per_K": {"300 K": [685, 487, 290, 108], "600 K": [780, 582, 384, 192], "900 K": [842, 644, 446, 253]}, "seebeck_coefficient_by_axis_microvolt_per_K": {"a": {"300 K": [771, 573, 374, 173], "600 K": [817, 618, 420, 220], "900 K": [855, 656, 458, 260]}, "b": {"300 K": [799, 600, 403, 216], "600 K": [869, 671, 473, 275], "900 K": [896, 697, 499, 300]}, "c": {"300 K": [723, 524, 327, 135], "600 K": [794, 595, 397, 200], "900 K": [843, 644, 446, 250]}}, "conductivity_over_relaxation_time_1e18_per_ohm_m_s": {"300 K": [0.0042, 0.042, 0.41, 3.4], "600 K": [0.0023, 0.023, 0.22, 2.0], "900 K": [0.0016, 0.016, 0.16, 1.5]}, "conductivity_over_relaxation_time_by_axis_1e18_per_ohm_m_s": {"a": {"300 K": [0.0023, 0.023, 0.23, 2.2], "600 K": [0.0014, 0.014, 0.14, 1.3], "900 K": [0.001, 0.01, 0.1, 0.95]}, "b": {"300 K": [0.0013, 0.013, 0.13, 1.2], "600 K": [0.0011, 0.011, 0.11, 1.1], "900 K": [0.00099, 0.0099, 0.099, 0.98]}, "c": {"300 K": [0.0091, 0.09, 0.88, 6.9], "600 K": [0.0042, 0.042, 0.42, 3.7], "900 K": [0.0027, 0.027, 0.27, 2.5]}}, "fermi_level_below_the_valence_band_top_eV": {"300 K": [-0.17, -0.11, -0.05, 0.02], "600 K": [-0.4, -0.28, -0.16, -0.04], "900 K": [-0.65, -0.47, -0.29, -0.11]}, "conductivity_mass_in_electron_masses": {"300 K": [6.7, 6.7, 6.8, 8.2], "600 K": [12, 12, 13, 14], "900 K": [18, 18, 18, 19]}, "seebeck_mass_in_electron_masses": {"300 K": [6.7, 6.7, 6.7, 6.3], "600 K": [5.8, 5.8, 5.8, 5.6], "900 K": [5.5, 5.5, 5.5, 5.4]}, "highest_power_factor_over_relaxation_time_1e10_W_per_m_K2_s": {"300 K": 8.4, "600 K": 9.6, "900 K": 10}, "doping_at_that_power_factor_per_cm3": {"300 K": 7e+20, "600 K": 1e+21, "900 K": 1e+21}, "seebeck_coefficient_at_that_power_factor_microvolt_per_K": {"300 K": 187, "600 K": 218, "900 K": 263}, "gap_of_these_bands_eV": 4.28}, "ground_state": {"method": "r²SCAN", "program": "dft", "energy_above_hull_meV_per_atom": 16, "magnetic_order": "none"}, "notes_on_the_results": {"notes": ["The holes are so heavy that they may hop rather than move in bands, which the calculation assumes.", "The bands are r²SCAN's, corrected by a fit to HSE06's own levels at 36 k-points. Near the edges the fit misses a point that is left out of it by about 4 meV, on average.", "The bands have a gap of 4.28 eV, against a gap of 3.16 eV in r²SCAN with spin–orbit coupling.", "Within 0.3 eV of their top, the valence bands have maxima at Γ (one valley), at the zone-boundary point k = (0, 0.5, 0) (one valley, 0.03 eV lower), at the zone-boundary point k = (0.5, 0, 0) (one valley, 0.09 eV lower), at the zone-boundary point k = (0, 0, 0.5) (one valley, shared by 3 bands of one spin, 0.14 eV lower) and further off at other points. Here k is in the reciprocal axes of the conventional cell. Valleys with a barrier of under 15 meV between them count as one. Where the coupling parts the spins, a valley that is named for a point may lie beside it. Where two bands cross, the interpolation can make the crossing look like a valley.", "The sums count the calculated bands' states within 1.2 eV of the band edges, with BoltzTraP2's limit on the Fermi function's argument (fd._FD_XMAX) set to 60. For the second set, our script finds the mean squared velocity at each energy in bins of 0.005 meV, on up to eight randomly shifted k-meshes.", "BoltzTraP2 interpolated the bands from 260 k-points that symmetry leaves distinct, and misses further points near the edges by about 1 meV. The crystal's lattice planes lie up to 9.3 Å apart, so each k-point near a band edge was put on a line of 12 across the zone, at right angles to those planes. As a check, the sums were repeated with lines of half as many, and with a Fourier series that is smoother from one line to the next, each time with other random shifts. That changes the given tables of Seebeck coefficients and conductivities by 5% or less, with a coefficient's size taken as at least 86 μV/K and at most 500.", "The highest power factor is sought among the dopings of 10¹⁷ to 10²¹ per cm³ that give the coefficient the carriers' own sign, and leave the Fermi level within 0.5 eV of the gap. At 600 and 900 K it is still rising at one of those limits.", "The remaining notes are on the crystal's structure and ground state.", "The crystal lies 16 meV per atom above another structure of this formula, a measured one (COD 2004987) in space group C2/m."]}, "run_times": {"this_property": ["r²SCAN+SOC single point with band energies, 6 runs (40 atoms, 24 k-points): from 27 s (bands at 6 k-points) to 3.6 min (bands at 24 k-points) on 16 vCPUs, summing to 9.9 min.", "Gaussian-process model of a hybrid's correction to the bands, 3 runs: 1 s each on 4 vCPUs (AMD EPYC), summing to 3 s.", "HSE06+SOC single point with band energies, 5 runs (40 atoms, 8 k-points, bands at 6 k-points, light settings): 4.8 to 6.3 min each on 32 vCPUs (Intel Xeon), summing to 28 min.", "r²SCAN+SOC single point with band energies, 4 runs (40 atoms, 24 k-points): from 1.7 min (bands at 46 k-points) to 7.2 min (bands at 45 k-points) on 16 vCPUs (Intel Xeon), summing to 16 min.", "BoltzTraP2, band interpolation and Boltzmann transport, 3 runs (40 atoms, 46 bands): from 36 s (182 irreducible k-points) to 37 s (260 irreducible k-points) on 4 vCPUs (AMD EPYC), summing to 1.8 min.", "BoltzTraP2, band interpolation and search for valleys (40 atoms, 46 bands, 83 irreducible k-points): 4 s on 4 vCPUs (AMD EPYC).", "Together these used 22 vCPU-hours."]}}